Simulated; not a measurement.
{"formula": "Ba3Zn2In3", "space_group": "Cmcm", "property": "Bader charges", "method": {"name": "r²SCAN, with Bader's analysis of the density", "program": "our DFT code", "known_error": "In our tests on over 100 crystals, our DFT code's and VASP's mean charges of an element differed by 0.01 e in the median, and by about 0.3 e at most, in perchlorates, where our DFT code's match a calculation with all the electrons."}, "notes": ["Sites are numbered by element in the order of the structure's list, and are given only where an element's atoms differ by 0.05 e or more.", "A Bader charge is not an oxidation state: in a salt it's usually smaller, and in an alloy it also counts how the atoms share the space.", "Our own script averages the atoms' charges, and gives any maximum of the density on a bond between two like atoms of a non-metal or metalloid to those atoms.", "Electrons between the atoms, as in an electride, count as an atom's unless the density has a maximum there."], "caution": "The crystal's structure or ground state is in some doubt; see the notes after the results.", "values": {"mean_charges_e": {"Ba": 1.13, "Zn": -0.5, "In": -0.8}, "charges_of_unlike_sites_e": {"Ba1": 1.09, "Ba2": 1.15, "In1": -1.14, "In2": -0.63}, "mean_basin_volumes_Å3": {"Ba": 31.2, "Zn": 25.9, "In": 37.2}}, "structure": {"cell": {"a": 5.128, "b": 11.85, "c": 16.9}, "sites": [["Ba", "4c", 0, 0.0943, 0.25], ["Ba", "8f", 0, 0.3974, 0.1058], ["Zn", "8f", 0, 0.3007, 0.5978], ["In", "4c", 0, 0.7929, 0.25], ["In", "8f", 0, 0.119, 0.0366]], "relaxed_in": "r²SCAN", "starting_structure": "a guess, made by putting other elements into a known structure and scaling its cell"}, "ground_state": {"method": "r²SCAN", "program": "our DFT code", "energy_above_hull_meV_per_atom": 57, "magnetic_order": "none"}, "notes_on_the_results": {"notes": ["The remaining notes are on the crystal's structure and ground state.", "Another structure of this formula, one from Alexandria in space group Cmcm too but with its atoms arranged differently, lies 15 meV per atom below the crystal."]}, "run_times": {"this_property": ["Our DFT code, r²SCAN single point with Bader charges (16 atoms, 225 k-points): 38 s on 16 vCPUs (Intel Xeon)."]}}